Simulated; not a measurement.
{"formula": "K2CuVS4", "space_group": "Fddd", "property": "large polarons", "method": {"name": "r²SCAN+rVV10, by Fröhlich's model and Feynman's solution of it, from the band masses, the Born charges and the vibrations at Γ, with the response to a field in r²SCAN", "program": "dft", "known_error": "In our tests on six simple semiconductors and halides, the electrons' coupling lay within 20% of the value that follows from measurements in five (listed by Devreese, arXiv:cond-mat/0004497) and was half of it in CuCl (whose measured phonon we took from memory), and holes, edges of d or f bands and compounds of Pb, Bi or Po weren't tested."}, "notes": ["Masses are in electron masses, at the polar phonons' energy from each band edge, and α is the Fröhlich coupling. The model leaves out short-range forces, which can trap a carrier whatever its α.", "Here k is in the reciprocal vectors of the cell that is given.", "The remaining notes are on the crystal's structure and ground state.", "r²SCAN+rVV10 puts Cu's and Ag's filled d levels too high, so such a compound's gap is typically 0.6 to 1.1 eV too narrow, and can close."], "caution": "Some of these results are doubtful; see the notes after them.", "values": {"electron_frohlich_coupling": 3.06, "electron_polaron_binding_meV": 74, "electron_polaron_mass_m_e": 4.4, "hole_frohlich_coupling": 2.98, "hole_polaron_binding_meV": 71, "hole_polaron_mass_m_e": 3.8, "mean_longitudinal_polar_phonon_meV": 23}, "structure": {"origin_choice": 2, "cell": {"a": 5.378, "b": 12.738, "c": 22.366}, "sites": [["K", "16g", 0.125, 0.125, 0.4454], ["Cu", "8a", 0.125, 0.125, 0.125], ["V", "8b", 0.125, 0.125, 0.625], ["S", "32h", 0.1068, 0.2762, 0.9306]], "relaxed_in": "r²SCAN+rVV10", "starting_structure": "a calculated one from the Materials Project"}, "ground_state": {"method": "r²SCAN+rVV10", "program": "dft", "energy_above_hull_meV_per_atom": 0, "magnetic_order": "none"}, "notes_on_the_results": {"notes": ["ε∞ is 4.85 and ε₀ is 7.63, and 1/ε∞ − 1/ε₀, as a mean over directions, is 0.0772. The longitudinal polar modes that screen most lie between 13 and 61 meV. One mean stands for them only roughly.", "Electrons, at the zone-boundary point k = (0, 0, 1): the conductivity mass is 2.2, and α uses ⟨√m⟩² = 2.4, over 2 bands. Summed over the polar modes, α is 3.06, and with a mean phonon of 23 meV the length √(ħ/2mω) is 8.3 Å. The polaron is bound by 73.8 meV, and its mass is 4.4. The bands' mixing, which is left out, would make the polaron heavier. By direction and band, the masses run from about 1.0 to 6.5 or more, so one mass stands for them only roughly.", "Holes, at a point near k = (0.48, 0, 0.13): the conductivity mass is 1.8, and α uses ⟨√m⟩² = 2.1. Summed over the polar modes, α is 2.98, and with a mean phonon of 23 meV the length √(ħ/2mω) is 8.8 Å. The polaron is bound by 71.3 meV, and its mass is 3.8. With the band's anisotropy, the coupling is taken to add to the polaron's mass as α = 3.45 would in a round band. By direction and band, the masses run from about 0.85 to 6.7 or more, so one mass stands for them only roughly.", "With so narrow a calculated gap, ε∞ and a light band's mass can be far off, and the polarons' values with them."]}, "run_times": {"this_property": ["r²SCAN+rVV10 finite-difference Γ-point phonons with their ground state (16 atoms, 48 k-points): 68 s on 16 vCPUs (AMD EPYC).", "r²SCAN DFPT permittivity and Born charges with their ground state (16 atoms, 48 k-points, further k-points of its own for the field's response): 14 s on 16 vCPUs (AMD EPYC).", "r²SCAN+rVV10 single point with band energies, 2 runs (16 atoms, 30 k-points): 11 s (bands at 56 k-points) and 17 s (bands at 197 k-points) on 16 vCPUs (AMD EPYC).", "r²SCAN+rVV10 single point with band energies (16 atoms, 30 k-points, bands at 1 k-point): 11 s on 4 vCPUs (AMD EPYC).", "Together these used 30 vCPU-minutes."]}}